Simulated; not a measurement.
{"formula": "InP", "space_group": "F-43m", "property": "point defect", "of": {"defect": "interstitial F"}, "method": {"name": "DD-RSH-CAM supercell at one k-point, with the atoms relaxed from where r²SCAN+rVV10 left them after a search in PBEsol, and corrected for its size, with r²SCAN+rVV10's changes of energy in a larger supercell of 128 atoms", "program": "VASP 6.6.1, with our DFT code for the band gap and the permittivities, and pydefect 0.10.1 for the correction", "known_error": "This sort of defect wasn't checked systematically, but donors' levels deeper than 0.1 eV were 0.4 eV from measured ones on average, and anion vacancies' 0.2 eV; those tests had no larger supercell and no relaxation in the hybrid. This method failed a later check on impurities of many sorts, though it would have passed without the cases in Ge. It missed 6 of 24 measured levels, and we allowed at most a fifth. With each missed one put at a band edge, it was off by 19% of the gap on average, and a guess of mid-gap by 28%. That leaves out 82 more, which it hadn't settled or hadn't been run for. Of the 17 in hosts other than Ge it missed 3, and was off by 14%, against that guess's 25%."}, "notes": ["Charges from +1 to −1 were calculated, in a supercell of 54 atoms whose images lie 12.5 Å apart. There, at one mean-value k-point, away from Γ, VASP relaxed eleven defect structures with PBEsol, and then, with r²SCAN+rVV10, the best at each charge that the defect held. A relaxation stops, often at its first step in the second functional, once it is predicted to gain under 4 meV more in the first or 8 meV in the second, and that gain is counted. One that runs out of steps may have up to 50 meV left. The size correction (after Kumagai and Oba) uses a static permittivity of 12.5.", "Only its likeliest places were calculated, so a lower one may have been missed. Only the nearest neighbours are listed, so longer bonds may be left out."], "caution": "The crystal's structure or ground state is in some doubt; see the notes after the results.", "values": {"host_band_gap_eV": 1.46, "stable_charges": [1, -1], "transition_levels": [{"charges": "+1/-1", "above_valence_band_eV": 0.38, "below_conduction_band_eV": 1.08}]}, "structure": {"cell": {"a": 5.886}, "sites": [["In", "4a", 0, 0, 0], ["P", "4c", 0.25, 0.25, 0.25]], "relaxed_in": "r²SCAN+rVV10", "starting_structure": "a measured one from the Crystallography Open Database"}, "ground_state": {"method": "r²SCAN+rVV10", "program": "our DFT code", "energy_above_hull_meV_per_atom": 0, "magnetic_order": "none"}, "notes_on_the_results": {"notes": ["VASP then relaxed the perfect cell and two of the defect's structures in DD-RSH-CAM, on the same lattice but without dispersion forces. The perfect cell's atoms hardly moved. The valence-band top is the perfect cell's highest level, moved by r²SCAN's step from its k-point to the true top, and the gap of 1.5 eV is DD-RSH-CAM's by our DFT code. DD-RSH-CAM's share of exact exchange falls from 100% at short range to 10% at long range, which is the inverse of the crystal's electronic permittivity, and is half way between at 0.4 Å.", "With r²SCAN+rVV10, VASP also relaxed the states that are stable or nearly so in a larger supercell, of 128 atoms whose images lie 16.6 Å apart, and corrected them likewise. That changed their energies by −0.16 eV at +1 and −0.02 eV at −1. DD-RSH-CAM wasn't run in that cell, and its energies at those charges are given the same changes.", "As the Fermi level rises through the gap, the defect's charge goes from +1 to −1. (+1/−1) lies 0.38 eV above the valence-band top and 1.08 eV below the conduction-band bottom. It takes more than one electron at once (negative U), and there the charge 0 lies 0.33 eV higher by a hydrogen-like estimate.", "Counting from the valence-band top, the study from r²SCAN+rVV10's energies, in HSE06's gap of 1.4 eV, has (+1/−1) at 0.10 eV. That puts (+1/−1) 1.32 eV below HSE06's conduction-band bottom.", "At a charge of −1, it has 4 In at 2.39 to 2.43 Å. At a charge of +1, it has 1 P at 1.66 Å.", "The defect's own relaxation in DD-RSH-CAM gained 0.06 eV at +1 and 0.00 eV at −1.", "The functionals r²SCAN+rVV10, HSE06 and DD-RSH-CAM agree that this defect can turn positive (a donor level) or negative (an acceptor level), and that it is stable at a charge of +1 and −1. A level counts here however deep it is, and needn't dope the crystal. Further charges may be stable in r²SCAN+rVV10. The one level that can be compared is (+1/−1): r²SCAN+rVV10, HSE06 and DD-RSH-CAM put it 7%, 23% and 26% of the way up their gaps, and differ by 19% of the gap. These results aren't independent: each hybrid starts from r²SCAN+rVV10's structures and spins and tries no other charge, and r²SCAN+rVV10 takes HSE06's band edges.", "Across a series of dopants between the atoms in this crystal, r²SCAN+rVV10, HSE06 and DD-RSH-CAM agree on the trend of the levels that all three give as values. Among 13 dopants, 31 pairs of those levels have the same charges and lie at least 5% of the gap apart in some functional, and all three put 31 of these pairs in the same order. That leaves out any level that one of them doesn't settle, on which they may agree less. On whether a dopant can turn positive, negative, both or neither anywhere in the gap, they agree for 12 of the 13 whose stable charges all three give.", "The remaining notes are on the crystal's structure and ground state.", "At its size, the gap in r²SCAN+rVV10 is typically 20 to 40% too narrow, by our tests, and can be under half the real one."]}, "run_times": {"this_property": ["Our DFT code, r²SCAN DFPT permittivity and Born charges with their ground state (2 atoms, 432 k-points, 2,000-point k-mesh for the density and further k-points of its own for the field's response): 9 s on 4 vCPUs (Intel Xeon).", "Our DFT code, RPA@r²SCAN dielectric matrix at one q-point with its ground state (2 atoms, 2×2×2 k-mesh, 458 empty bands, 150 eV screening cutoff): 2 s on 4 vCPUs (AMD EPYC).", "Our DFT code, DD-RSH-CAM single point (2 atoms, 7×7×7 k-mesh): 8 s on 16 vCPUs (AMD EPYC).", "Our DFT code, DD-RSH-CAM's screened stand-in single point with band energies (2 atoms, 7×7×7 k-mesh, bands at 2 k-points): 17 s on 16 vCPUs (AMD EPYC).", "Our DFT code, r²SCAN single point, 2 runs (2 atoms): 2 s (6×6×6 k-mesh) and 3 s (9×9×9 k-mesh) on 4 vCPUs (Intel Xeon).", "Our DFT code, r²SCAN single point with band energies, 3 runs (2 atoms): from 4 s (7×7×7 k-mesh, bands at 4 k-points) to 7 s (6×6×6 k-mesh, bands at 45 k-points) on 4 vCPUs, summing to 17 s.", "Our DFT code, HSE06 single point with band energies (2 atoms, 7×7×7 k-mesh, bands at 2 k-points): 11 s on 16 vCPUs (AMD EPYC).", "Our DFT code, r²SCAN DFPT Γ-point phonons, permittivity and Born charges with their ground state (2 atoms, 432 k-points, 2,000-point k-mesh for the density and further k-points of its own for the field's response): 14 s on 4 vCPUs (AMD EPYC).", "pydefect, finite-size charge corrections, 15 runs: 2 to 4 s each on 4 vCPUs (Intel Xeon), summing to 33 s.", "Its runs, timed or not, include those on the perfect crystal, and the semilocal search for the defect's structures."]}}